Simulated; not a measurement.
{"material": "amorphous SiO₂/largely crystalline HfO₂ with an oxide layer of 50% C and 50% Y", "family": "dipole layers between amorphous silica and largely crystalline hafnia", "design": {"dopant": "Y", "codopant": "C", "share": 50}, "added_cations_1e14_per_cm2": {"C": 3.63, "Y": 3.63}, "method": "Learned potentials made this structure. NEP89 quenched the two films, and PET-MAD relaxed them, and then, with every mass set to 25 u, melted the middle of the stack at 5000 K, held it at 3200 K for 4.5 ps, cooled it to 1400 K in 9 ps and then to 100 K, and relaxed it. r²SCAN at 500 eV (PAW, Γ point, dipole correction) then relaxed it for up to 12 steps, towards 0.12 eV/Å. Atoms tagged 0 stayed where the potentials put them, and those tagged 2 moved as one body. The undoped stacks' and crystalline oxides' values were calculated beforehand in the DFT code, with the same PAW files. A threshold shift is the vacuum step of a blank, which is the same stack with a layer of HfO₂, less this stack's. In trials with C alone, no chain of bonds joined the silica to the hafnia in 12 of 16 cells. The shift of such a cell is that of two separate faces with the oxide between them, and not of a bonded gate stack. About half of the carbon was free CO₂.", "check_against_measurements": "This method missed its check: for six elements, differences between mean shifts were 0.32 V off, where 0.25 was allowed and predicting no change gives 0.44. That supports a large change's direction, and not its size. The other quantities are unchecked. No measured shift was compared for C. Measured with Y alone, in other stacks: −0.14 V for 0.1 nm of its oxide, and −0.22 V for 0.7 nm (Zheng et al., IEEE Transactions on Electron Devices, 2022).", "limits": "There is no silicon channel, gate metal or fixed charge, and the layer was put at the interface by hand. The potentials have no explicit long-range electrostatics. PET-MAD's energies favour large dipoles more than r²SCAN's do, so it probably exaggerates differences between layers. The slab's free faces can set its gap. The melt's height is fixed by an assumed volume for each oxide, which the added thickness mostly repeats.", "note": "This is one small glass. Its step scatters from glass to glass by 0.6 to 1.2 V, depending on the layer, so only the mean of many is a prediction. A state's shares are as the DFT code divides it among the atoms, and another division would give other shares.", "zero_of_the_shifts": "The blank only adds HfO₂ to HfO₂, which should shift nothing, yet its vacuum step lies 0.26 ± 0.05 V from that of the stack with no layer, for an unknown cause. So the zero of these shifts is unsure by about that much, and those from the blank were mostly more negative than the measured ones.", "threshold_shift_of_all_cells_V": {"mean": -0.481, "standard_error": 0.088, "cells": 124, "mean_from_the_stack_with_no_layer": -0.215}, "r2SCAN": {"vacuum_step_hafnia_less_silica_eV": -0.533, "slab_gap_eV": 4.49, "highest_filled_state_shares": {"O": 0.94, "Si": 0.0, "Hf": 0.04, "C": 0.0, "Y": 0.01}, "lowest_empty_state_shares": {"O": 0.55, "Si": 0.11, "Hf": 0.0, "C": 0.01, "Y": 0.32}, "threshold_shift_V": -1.107, "largest_force_left_eV_per_angstrom": 0.875, "dopants": {"C": {"effective_coordination_number": 2.62, "oxygen_bond_angstrom": 1.249, "share_of_its_oxygens_on_Si": 0.18, "share_of_its_oxygens_on_Hf": 0.18}, "Y": {"effective_coordination_number": 5.06, "oxygen_bond_angstrom": 2.242, "share_of_its_oxygens_on_Si": 0.43, "share_of_its_oxygens_on_Hf": 0.38}}, "Si_O_Si_bridges": 44, "oxygens_on_one_Si": 8, "O_O_bonds": 0}, "HSE06_on_that_structure": {"vacuum_step_hafnia_less_silica_eV": -0.634, "slab_gap_eV": 5.521}, "structure_from_the_learned_potentials": {"cell_angstrom": [10.5, 10.5, 30.0], "elements": "O O Si O Si O Si O O O O Si O Si O O Si O O O O O O Si O O O O Si O O O Si Si Si O O Si O O Si O Si O O Si Si O O Si O Si Si O Si Si O O O O O O O O O O O Si O O Si Si O O Hf Hf O O O Hf Hf O O O O Hf Hf O Hf O Hf Hf O O O O O O O Hf Hf O O O O O O O O O Hf Hf O O O Hf Hf O O Hf O Hf O O O O Hf O Hf Hf O Hf Hf O O O O O Hf O Hf O O O O O C O O O Y O O Y C O O O Y O C C O O Y O", "tags": "0000110011101101010100000011000010000101101100111010111101000110010010101112212211121221222121112122111121111221121212222122211122211222121212211111111111111111111111", "positions_angstrom": [[2.664, 7.051, 7.573], [5.564, 3.476, 8.044], [6.219, 0.589, 7.074], [2.446, 10.055, 8.984], [4.238, 4.335, 11.936], [6.068, 0.399, 10.658], [6.163, 3.412, 6.544], [1.375, 8.033, 5.54], [7.185, 9.657, 12.863], [6.695, 6.839, 10.211], [9.668, 8.278, 11.543], [8.824, 4.387, 7.362], [5.055, 5.776, 11.935], [4.986, 1.94, 13.961], [7.292, 1.156, 8.186], [0.392, 5.789, 11.611], [5.41, 6.345, 6.05], [4.064, 7.12, 9.909], [6.736, 7.254, 5.741], [0.423, 10.206, 10.33], [0.376, 8.959, 7.791], [8.032, 5.595, 8.042], [9.531, 3.603, 8.602], [0.558, 3.048, 8.624], [3.46, 4.846, 8.622], [6.916, 9.828, 6.34], [4.622, 3.265, 13.067], [7.994, 2.291, 10.523], [0.179, 8.973, 6.193], [4.008, 6.889, 5.356], [3.392, 2.081, 8.644], [5.607, 4.732, 5.726], [1.248, 5.072, 12.846], [7.649, 8.38, 6.532], [3.836, 6.4, 8.5], [9.908, 4.815, 6.221], [5.872, 1.86, 6.077], [9.614, 9.882, 11.204], [5.21, 6.528, 7.649], [1.135, 7.753, 9.922], [8.562, 9.688, 13.72], [7.77, 8.082, 8.142], [5.272, 7.107, 11.006], [9.24, 6.396, 9.91], [9.162, 8.438, 5.894], [3.307, 0.58, 8.022], [7.858, 6.795, 9.099], [9.539, 0.046, 12.685], [8.801, 4.105, 13.186], [0.934, 4.253, 6.116], [2.697, 4.775, 12.262], [4.21, 3.451, 8.908], [7.413, 0.952, 9.863], [4.949, 0.55, 13.032], [1.098, 9.244, 9.215], [5.837, 10.07, 12.065], [0.987, 2.714, 5.494], [4.489, 3.578, 10.515], [1.383, 4.032, 7.645], [1.86, 5.415, 5.482], [4.829, 0.07, 7.77], [0.811, 3.08, 10.182], [8.422, 10.201, 10.174], [2.594, 0.757, 6.567], [7.766, 3.491, 6.562], [6.459, 2.221, 14.528], [0.278, 0.039, 5.687], [2.464, 6.873, 5.953], [5.208, 8.571, 11.714], [0.528, 1.597, 7.876], [10.429, 7.099, 10.776], [1.073, 1.298, 6.346], [6.42, 4.067, 17.049], [0.936, 5.846, 14.174], [8.778, 5.29, 20.556], [2.511, 8.762, 24.223], [1.041, 8.765, 22.83], [2.111, 0.425, 17.702], [9.012, 8.773, 22.622], [2.513, 1.76, 24.223], [8.701, 8.764, 20.473], [10.052, 8.904, 18.931], [7.496, 7.042, 20.812], [1.366, 0.013, 24.644], [7.4, 5.278, 19.104], [2.512, 5.258, 24.221], [10.429, 3.511, 23.107], [2.013, 8.447, 19.492], [7.766, 5.263, 24.207], [3.81, 7.01, 24.593], [5.175, 7.012, 23.117], [3.74, 1.729, 20.562], [3.809, 0.011, 24.598], [4.882, 5.209, 19.033], [8.043, 5.108, 15.996], [10.215, 0.017, 20.991], [9.012, 1.762, 22.625], [2.456, 0.211, 20.518], [1.044, 5.26, 22.824], [5.173, 0.012, 23.12], [3.62, 5.122, 20.502], [4.871, 8.683, 18.921], [4.971, 0.052, 20.915], [0.422, 7.056, 17.012], [3.758, 8.766, 22.637], [4.612, 7.01, 20.914], [10.102, 7.018, 20.872], [2.467, 3.286, 20.427], [3.945, 1.801, 15.228], [6.288, 8.763, 22.824], [5.176, 3.511, 23.117], [0.894, 3.698, 19.187], [10.204, 3.565, 20.976], [6.29, 1.76, 22.831], [1.989, 5.62, 19.52], [10.431, 7.012, 23.106], [3.68, 8.888, 20.468], [9.063, 7.015, 24.575], [6.62, 0.01, 24.642], [7.765, 8.763, 24.209], [9.016, 5.264, 22.622], [6.188, 7.009, 19.174], [1.365, 3.512, 24.644], [9.061, 0.015, 24.586], [3.762, 1.759, 22.637], [7.738, 0.081, 20.534], [0.905, 10.376, 19.247], [4.986, 3.444, 20.951], [7.767, 1.761, 24.213], [10.427, 0.015, 23.11], [3.81, 3.508, 24.593], [3.198, 1.879, 17.079], [8.858, 1.802, 20.446], [6.29, 5.263, 22.823], [6.62, 3.516, 24.638], [1.368, 7.009, 24.638], [7.435, 8.576, 18.837], [9.06, 3.514, 24.578], [0.614, 7.046, 18.908], [3.762, 5.258, 22.637], [6.318, 3.618, 19.261], [1.044, 1.763, 22.828], [6.622, 7.014, 24.637], [7.67, 3.493, 20.82], [6.974, 0.539, 16.775], [6.824, 9.069, 15.718], [6.964, 5.24, 16.705], [9.164, 8.332, 14.261], [6.484, 6.347, 17.039], [1.988, 3.3, 17.545], [7.815, 2.561, 15.989], [2.218, 9.068, 15.018], [3.916, 7.504, 14.795], [9.79, 6.636, 15.341], [7.292, 10.166, 15.868], [7.527, 2.057, 18.749], [8.292, 0.184, 15.067], [0.441, 3.561, 12.978], [9.424, 3.765, 10.952], [10.437, 1.79, 19.052], [9.795, 3.561, 13.747], [3.067, 8.284, 14.907], [10.029, 5.172, 18.906], [9.81, 3.019, 14.865], [6.325, 10.465, 18.877], [4.6, 1.893, 18.645]]}, "structure_after_r2SCAN": {"cell_angstrom": [10.5, 10.5, 30.0], "elements": "O O Si O Si O Si O O O O Si O Si O O Si O O O O O O Si O O O O Si O O O Si Si Si O O Si O O Si O Si O O Si Si O O Si O Si Si O Si Si O O O O O O O O O O O Si O O Si Si O O Hf Hf O O O Hf Hf O O O O Hf Hf O Hf O Hf Hf O O O O O O O Hf Hf O O O O O O O O O Hf Hf O O O Hf Hf O O Hf O Hf O O O O Hf O Hf Hf O Hf Hf O O O O O Hf O Hf O O O O O C O O O Y O O Y C O O O Y O C C O O Y O", "tags": "0000110011101101010100000011000010000101101100111010111101000110010010101112212211121221222121112122111121111221121212222122211122211222121212211111111111111111111111", "positions_angstrom": [[2.664, 7.051, 7.573], [5.564, 3.476, 8.044], [6.219, 0.589, 7.074], [2.446, 10.055, 8.984], [4.266, 4.424, 11.858], [6.086, 0.375, 10.589], [6.163, 3.412, 6.544], [1.375, 8.033, 5.54], [7.242, 9.726, 12.817], [6.723, 6.866, 10.199], [9.71, 8.298, 11.59], [8.824, 4.387, 7.362], [5.162, 5.808, 11.923], [5.118, 2.062, 13.801], [7.292, 1.156, 8.186], [0.309, 5.771, 11.62], [5.41, 6.345, 6.05], [4.089, 7.123, 9.907], [6.736, 7.254, 5.741], [0.431, 10.211, 10.304], [0.376, 8.959, 7.791], [8.032, 5.595, 8.042], [9.531, 3.603, 8.602], [0.558, 3.048, 8.624], [3.46, 4.846, 8.622], [6.916, 9.828, 6.34], [4.45, 3.344, 13.014], [8.029, 2.24, 10.518], [0.179, 8.973, 6.193], [4.008, 6.889, 5.356], [3.392, 2.081, 8.644], [5.607, 4.732, 5.726], [1.372, 5.186, 12.765], [7.649, 8.38, 6.532], [3.836, 6.4, 8.5], [9.908, 4.815, 6.221], [5.872, 1.86, 6.077], [9.632, 9.886, 11.183], [5.21, 6.528, 7.649], [1.156, 7.751, 9.938], [8.594, 9.871, 13.701], [7.77, 8.082, 8.142], [5.314, 7.142, 10.991], [9.268, 6.479, 9.864], [9.162, 8.438, 5.894], [3.307, 0.58, 8.022], [7.876, 6.802, 9.088], [9.579, 0.149, 12.61], [9.114, 3.534, 13.328], [0.934, 4.253, 6.116], [2.75, 5.015, 11.989], [4.21, 3.451, 8.908], [7.439, 0.917, 9.835], [5.013, 0.638, 12.94], [1.107, 9.232, 9.212], [5.878, 10.103, 12.028], [0.987, 2.714, 5.494], [4.568, 3.608, 10.484], [1.383, 4.032, 7.645], [1.86, 5.415, 5.482], [4.829, 0.07, 7.77], [0.83, 3.045, 10.18], [8.441, 10.159, 10.136], [2.594, 0.757, 6.567], [7.766, 3.491, 6.562], [6.64, 2.496, 14.085], [0.278, 0.039, 5.687], [2.464, 6.873, 5.953], [5.25, 8.597, 11.709], [0.528, 1.597, 7.876], [10.429, 7.114, 10.782], [1.073, 1.298, 6.346], [7.057, 4.413, 16.908], [1.156, 6.003, 14.081], [9.46, 5.645, 20.467], [3.196, 9.136, 24.142], [1.726, 9.138, 22.748], [2.737, 0.716, 17.634], [9.696, 9.147, 22.541], [3.198, 2.134, 24.141], [9.377, 9.126, 20.386], [10.728, 9.25, 18.854], [8.167, 7.405, 20.711], [2.05, 0.387, 24.562], [8.087, 5.63, 18.992], [3.197, 5.632, 24.139], [11.114, 3.885, 23.026], [2.69, 8.803, 19.451], [8.451, 5.637, 24.126], [4.495, 7.384, 24.511], [5.86, 7.386, 23.036], [4.413, 2.106, 20.497], [4.494, 0.385, 24.517], [5.568, 5.577, 18.937], [8.603, 5.382, 15.683], [10.884, 0.366, 20.923], [9.697, 2.136, 22.544], [3.142, 0.582, 20.439], [1.729, 5.634, 22.743], [5.858, 0.386, 23.038], [4.317, 5.49, 20.414], [5.549, 9.042, 18.852], [5.66, 0.426, 20.83], [1.09, 7.411, 16.938], [4.442, 9.14, 22.556], [5.304, 7.373, 20.831], [10.784, 7.382, 20.789], [3.148, 3.659, 20.36], [4.283, 1.901, 15.179], [6.972, 9.137, 22.742], [5.861, 3.885, 23.035], [1.573, 4.059, 19.127], [10.876, 3.947, 20.9], [6.974, 2.134, 22.749], [2.68, 5.976, 19.435], [11.116, 7.386, 23.024], [4.368, 9.262, 20.395], [9.747, 7.389, 24.494], [7.304, 0.384, 24.56], [8.449, 9.137, 24.127], [9.7, 5.638, 22.541], [6.874, 7.369, 19.095], [2.05, 3.886, 24.562], [9.746, 0.389, 24.504], [4.446, 2.133, 22.555], [8.414, 0.42, 20.473], [1.571, 10.721, 19.204], [5.676, 3.82, 20.865], [8.452, 2.135, 24.132], [11.112, 0.389, 23.029], [4.494, 3.881, 24.511], [3.817, 2.165, 17.062], [9.526, 2.154, 20.37], [6.974, 5.637, 22.741], [7.305, 3.889, 24.557], [2.053, 7.383, 24.557], [8.112, 8.942, 18.719], [9.745, 3.888, 24.497], [1.309, 7.401, 18.845], [4.446, 5.632, 22.555], [7.009, 3.964, 19.176], [1.728, 2.137, 22.746], [7.306, 7.388, 24.555], [8.346, 3.868, 20.736], [7.141, 1.138, 16.627], [6.706, 9.652, 15.659], [7.616, 5.557, 16.526], [9.219, 8.591, 14.365], [7.257, 6.689, 16.905], [2.641, 3.618, 17.487], [8.101, 2.928, 15.458], [1.865, 8.932, 14.485], [3.78, 7.652, 14.664], [10.278, 7.06, 15.388], [7.312, 10.686, 15.758], [8.163, 2.355, 18.742], [8.354, 0.523, 14.909], [0.795, 3.61, 12.993], [9.484, 3.621, 11.048], [11.127, 2.146, 19.024], [10.288, 3.375, 13.852], [2.823, 8.286, 14.587], [10.712, 5.538, 18.824], [10.463, 3.008, 15.019], [6.981, 10.842, 18.819], [5.245, 2.258, 18.594]]}, "run_times": ["melt and quench of 2 cells with the learned potential PET-MAD, 64 runs (166 atoms): 2,106 to 6,745 s each on 4 vCPUs (AMD EPYC, Intel Xeon).", "r²SCAN relaxation, 125 runs (166 atoms): 161 to 999 s each on 16 vCPUs (AMD EPYC, Intel Xeon).", "HSE06 single point, 4 runs (166 atoms): 435 to 1,223 s each on 16 vCPUs (AMD EPYC, Intel Xeon)."]}